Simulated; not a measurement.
{"formula": "Sr2Ca3Bi4", "space_group": "P2_1/c", "property": "spin–orbit splittings at the band edges", "method": {"name": "r²SCAN with spin–orbit coupling", "program": "dft", "known_error": "In our tests on 11 semiconductors with no atom heavier than tellurium, r²SCAN's split-off energies were typically 5% under the measured ones (in Carrier and Wei, arXiv:cond-mat/0403409), while its gaps are usually too narrow, and its spin splittings have had only one test against measurement (Sakano et al., arXiv:1205.3005)."}, "notes": ["The bands, and so the gap, were made self-consistent with spin–orbit coupling, with no atom moved.", "The remaining notes are on the crystal's structure and ground state.", "Without spin–orbit coupling, the gap in r²SCAN+rVV10 of a compound of Pb, Bi or Po can be far wider than the real one, as it is in PbTe and Bi₂Te₃."], "structure": {"cell": {"a": 9.059, "b": 8.549, "c": 8.477, "beta": 113.03}, "sites": [["Sr", "4e", 0.3182, 0.1848, 0.4528], ["Ca", "2a", 0, 0, 0], ["Ca", "4e", 0.2765, 0.6497, 0.2803], ["Bi", "4e", 0.0033, 0.1284, 0.6275], ["Bi", "4e", 0.4015, 0.5413, 0.676]], "relaxed_in": "r²SCAN+rVV10", "starting_structure": "a calculated one from the Alexandria database"}, "values": {"r²SCAN_gap_without_the_coupling_eV": 0.07, "r²SCAN_gap_with_the_coupling_eV": 0.0}, "ground_state": {"method": "r²SCAN+rVV10", "program": "dft", "energy_above_hull_meV_per_atom": 0, "magnetic_order": "none"}, "notes_on_the_results": {"notes": ["With the coupling any gap is under 0.05 eV in this functional, so there are no band edges to tell of.", "HSE06 with the coupling keeps a gap, of 0.16 eV.", "The remaining notes are on the crystal's structure and ground state.", "Spin–orbit coupling takes the ground state's density of states at the Fermi level from 0.00 to 0.17 per eV per atom."]}, "run_times": {"this_property": ["r²SCAN single point (18 atoms, 16 k-points): 18 s on 4 vCPUs (AMD EPYC).", "r²SCAN single point (18 atoms, 72 k-points): 14 s on 16 vCPUs (AMD EPYC).", "r²SCAN single point with band energies, 3 runs (18 atoms, 40 k-points): from 19 s (bands at 45 k-points) to 44 s (bands at 88 k-points) on 16 vCPUs (AMD EPYC), summing to 82 s.", "r²SCAN+SOC single point with band energies (18 atoms, 36 k-points, with a search for the band edges over many further k-points): 51 s on 16 vCPUs (AMD EPYC).", "Together these used 40 vCPU-minutes."]}}